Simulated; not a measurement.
{"formula": "MgZnTe2", "space_group": "I-42d", "property": "self-trapping of a carrier as a small polaron", "of": {"carrier": "electron"}, "method": {"name": "r²SCAN+rVV10 supercell at one k-point, searched from several distortions in PBEsol, with the carrier's self-interaction avoided by taking its energy from an orbital of the distorted, neutral cell and its forces from a run with a twentieth of it, and corrected for the cell's size", "program": "VASP 6.6.1, with our DFT code for the permittivities, and pydefect 0.10.1 for the correction", "known_error": "In 34 cases in oxides and halides, of which only three were free holes, it agreed with measurement on whether a carrier traps itself."}, "notes": ["A starting distortion around a single atom was calculated for Zn, and for no other element.", "The values leave out spin–orbit coupling.", "The remaining notes are on the crystal's structure and ground state.", "The gap in r²SCAN+rVV10 is typically 20 to 30% too narrow, by our tests.", "With spin–orbit coupling a gap in r²SCAN+rVV10 is usually too narrow, so it needn't be nearer the real one than the gap without."], "structure": {"cell": {"a": 6.289, "c": 12.42}, "sites": [["Mg", "4a", 0, 0, 0], ["Zn", "4b", 0, 0, 0.5], ["Te", "8d", 0.2686, 0.25, 0.125]], "relaxed_in": "r²SCAN+rVV10", "starting_structure": "a calculated one from the Alexandria database"}, "values": {"trapping_energy_eV": 0.0}, "ground_state": {"method": "r²SCAN+rVV10", "program": "our DFT code", "energy_above_hull_meV_per_atom": 16, "magnetic_order": "none"}, "notes_on_the_results": {"notes": ["The supercell has 48 atoms, and its images lie 11.7 Å apart. In that cell, at one mean-value k-point, away from Γ, VASP relaxed one starting distortion with PBEsol, in which it never bound the electron, and then that one with r²SCAN+rVV10. In r²SCAN+rVV10, at that k-point, the undistorted cell's lowest empty orbital is 43% on Te, 41% on Zn and 16% on Mg, counting only what lies within spheres about the atoms, which would miss much of it if it is s-like.", "No self-trapped electron was found. Held on a single Zn (one with 4 Te neighbours), it costs 0.60 eV more than a free electron at the conduction-band bottom, and is on the verge of spreading out. So the trapping energy is given as 0. A large polaron, wider than the cell, isn't ruled out."]}, "run_times": {"this_property": ["Our DFT code, r²SCAN single point, 2 runs (8 atoms): 8 s (36 k-points) and 10 s (147 k-points) on 4 vCPUs (AMD EPYC).", "Our DFT code, r²SCAN single point with band energies, 2 runs (8 atoms, 36 k-points): 8 s (bands at 3 k-points) and 14 s (bands at 39 k-points) on 4 vCPUs (AMD EPYC).", "Our DFT code, r²SCAN DFPT Γ-point phonons, permittivity and Born charges with their ground state (8 atoms, 75 k-points, further k-points of its own for the field's response): 46 s on 16 vCPUs (AMD EPYC).", "pydefect, finite-size charge corrections, 2 runs: 3 to 4 s each on 4 vCPUs (Intel Xeon)."]}}